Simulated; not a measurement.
{"formula": "NiSeS", "space_group": "P2_13", "property": "phonon spectrum", "method": {"name": "harmonic phonons by finite displacements in r²SCAN", "program": "The DFT code for the forces and phonopy 4.13 for the interpolation, with our own scripts for the force constants and sums", "known_error": "In our tests of r²SCAN on magnetic insulators, mostly with a U, the highest optical frequency at Γ, without any longitudinal shift, was typically 1% from the measured one and at worst 35% (17 crystals), and the entropy, which lacks the spins' part, up to 22% too low (4)."}, "notes": ["The force constants are from frozen waves at 8 distinct wavevectors, on a superlattice that is at least 11 Å across.", "Its magnetic state has less symmetry than its space group, as has any distortion that comes with it, which can split modes, and where it makes two kinds of one named point, the softer is listed.", "The LO–TO splitting is from Born charges and ε∞ found by perturbation theory with PBEsol+U, on the crystal as relaxed in PBEsol+U, with a U of 6.2 eV on Ni, so the longitudinal modes and the highest frequency are less sure than the rest.", "The sums over the modes are given whether or not the crystal survives to each temperature, and leave out anharmonicity, thermal expansion and the spins' part.", "An instability between the calculated wavevectors could be missed, as could a weak one to a uniform strain.", "The Debye temperature is that of a Debye spectrum with the same mean frequency, and can lie far from the usual one, which rests on the sound waves.", "The dispersion's lines are in the reciprocal axes of the conventional cell, and run from Γ up to the wave that doubles the primitive cell. A point with * is interpolated, which is least sure for the lowest branches, and can make a real mode imaginary. At ζ = 0 the longitudinal modes have their shift for that direction. The moments make some equivalent directions unlike. Each line is only one of those, and its indices don't say which.", "The remaining notes are on the crystal's structure and ground state.", "r²SCAN's large moments can open a gap in a chalcogenide or pnictide of Fe, Co or Ni that is really a metal, as FeSe is, though a real gap may also be over twice as wide.", "r²SCAN can choose the wrong magnetic order, or give one to a crystal that really has none."], "caution": "The crystal's structure or ground state is in some doubt; see the notes after the results.", "values": {"has_imaginary_modes": false, "highest_frequency_cm-1": 383, "optical_frequencies_at_gamma_cm-1": [119, 119, 123, 124, 127, 130, 156, 160, 163, 178, 179, 184, 184, 186, 188, 190, 192, 195, 198, 201, 202, 234, 239, 243, 252, 258, 271, 271, 274, 371, 382, 382, 383], "frequencies_at_zone_boundary_cm-1": {"X": [82, 85, 85, 86, 130, 131, 133, 133, 142, 143, 148, 150, 154, 160, 173, 176, 181, 188, 193, 193, 194, 200, 201, 202, 239, 242, 251, 253, 257, 261, 274, 276, 377, 378, 381, 383], "M": [108, 110, 111, 112, 121, 123, 125, 127, 138, 144, 153, 156, 161, 164, 165, 167, 175, 176, 181, 181, 194, 198, 199, 201, 245, 247, 252, 256, 257, 266, 271, 280, 378, 380, 380, 381], "R": [119, 119, 120, 120, 128, 128, 130, 130, 139, 139, 141, 141, 156, 156, 161, 161, 178, 178, 181, 181, 190, 190, 196, 196, 247, 247, 254, 254, 268, 268, 275, 275, 379, 379, 380, 380]}, "dispersion_cm-1": {"(ζ, 0, 0)": {"ζ = 0": [0, 0, 0, 119, 120, 123, 125, 127, 130, 156, 160, 163, 178, 180, 184, 184, 186, 188, 190, 192, 195, 198, 201, 202, 236, 239, 246, 252, 258, 271, 273, 275, 371, 382, 382, 383], "ζ = 1/4*": [45, 46, 75, 109, 114, 127, 130, 133, 133, 152, 157, 160, 167, 171, 181, 181, 186, 188, 190, 191, 195, 199, 202, 204, 238, 241, 244, 257, 259, 269, 274, 276, 373, 380, 382, 383], "ζ = 1/2": [84, 84, 85, 85, 133, 135, 136, 138, 141, 143, 151, 153, 158, 159, 174, 175, 183, 185, 188, 190, 198, 201, 202, 205, 239, 243, 245, 257, 260, 267, 275, 276, 377, 378, 382, 382]}, "(ζ, ζ, 0)": {"ζ = 0": [0, 0, 0, 119, 120, 123, 125, 127, 130, 156, 160, 163, 179, 180, 184, 184, 186, 188, 190, 192, 195, 198, 201, 202, 235, 241, 245, 253, 259, 271, 272, 275, 371, 382, 382, 383], "ζ = 1/4*": [64, 68, 98, 114, 117, 122, 126, 132, 141, 149, 155, 157, 164, 170, 174, 180, 184, 185, 188, 191, 192, 197, 199, 205, 240, 242, 248, 255, 262, 268, 274, 276, 375, 380, 381, 382], "ζ = 1/2": [111, 111, 112, 112, 125, 125, 126, 126, 144, 144, 156, 156, 163, 163, 167, 167, 178, 178, 183, 183, 192, 192, 199, 199, 245, 245, 254, 254, 266, 266, 277, 277, 379, 379, 380, 380]}, "(ζ, ζ, ζ)": {"ζ = 0": [0, 0, 0, 119, 120, 123, 125, 127, 130, 156, 160, 163, 179, 179, 184, 184, 186, 188, 190, 192, 195, 198, 201, 202, 237, 242, 243, 253, 259, 271, 272, 275, 371, 382, 382, 383], "ζ = 1/4*": [78, 79, 114, 116, 121, 124, 126, 128, 138, 149, 152, 152, 162, 167, 170, 175, 179, 181, 185, 188, 193, 195, 201, 204, 241, 244, 251, 254, 260, 268, 273, 278, 376, 380, 381, 382], "ζ = 1/2": [119, 119, 120, 120, 128, 128, 130, 130, 139, 139, 141, 141, 156, 156, 161, 161, 178, 178, 181, 181, 190, 190, 196, 196, 247, 247, 254, 254, 268, 268, 275, 275, 379, 379, 380, 380]}}, "density_of_states": {"bin_width_cm-1": 20, "percent_of_modes": [0, 0, 1, 1, 3, 6, 12, 11, 12, 16, 4, 1, 11, 10, 0, 0, 0, 0, 5, 6]}, "mean_frequency_cm-1": 202, "mean_frequency_by_element_cm-1": {"Ni": 164, "Se": 171, "S": 270}, "debye_temperature_of_the_mean_frequency_K": 387, "widest_gap_cm-1": 91, "branch_groups": [{"branches": 24, "range_cm-1": [0, 206], "kinetic_energy_percent": {"Ni": 46, "Se": 45}}, {"branches": 8, "range_cm-1": [234, 280], "kinetic_energy_percent": {"S": 83, "Ni": 12}}, {"branches": 4, "range_cm-1": [371, 383], "kinetic_energy_percent": {"S": 79, "Se": 21}}], "zero_point_energy_meV_per_atom": 37.5, "vibrational_free_energy_meV_per_atom": {"50 K": 37, "100 K": 35, "200 K": 20, "298 K": -5, "600 K": -124, "1000 K": -340}, "vibrational_entropy_J_per_K_mol_atoms": {"50 K": 1.7, "100 K": 7.9, "200 K": 20.0, "298 K": 28.8, "600 K": 45.4, "1000 K": 57.9}, "isochoric_heat_capacity_J_per_K_mol_atoms": {"50 K": 4.7, "100 K": 13.5, "200 K": 20.7, "298 K": 22.8, "600 K": 24.4, "1000 K": 24.7}, "isochoric_specific_heat_at_298_K_J_per_g_K": 0.404, "mean_on_site_force_constant_N_per_m": {"Ni": 99, "Se": 158, "S": 150}, "rms_displacement_along_one_axis_at_298_K_Å": {"Ni": 0.08, "Se": 0.072, "S": 0.075}, "rms_displacement_along_one_axis_at_0_K_Å": {"Ni": 0.044, "Se": 0.038, "S": 0.047}}, "structure": {"cell": {"a": 5.865}, "sites": [["Ni", "4a", 0.0099, 0.0099, 0.0099], ["Se", "4a", 0.388, 0.388, 0.388], ["S", "4a", 0.6079, 0.6079, 0.6079]], "relaxed_in": "r²SCAN", "starting_structure": "a calculated one from the Open Quantum Materials Database"}, "ground_state": {"method": "r²SCAN", "program": "dft", "energy_above_hull_meV_per_atom": 18, "magnetic_order": "antiferromagnetic"}, "notes_on_the_results": {"notes": ["The optical frequencies at Γ are without the shift of the longitudinal modes, which takes none above the highest.", "The zone's boundary is listed only where a wave doubles the cell. The softest mode there has 48% of its kinetic energy on Se, 38% on Ni and 14% on S, and moves the atoms mostly across the wavevector.", "The forces are those of its calculated antiferromagnetic order at 0 K.", "The remaining notes are on the crystal's structure and ground state.", "In its magnetic order, a distortion strains the crystal by up to 0.3% and shifts atoms by up to 0.02 Å, which is averaged out in the structure that is given."]}, "run_times": {"this_property": ["r²SCAN single point, 163 runs (spin-polarised): from 63 s (24 atoms, 128 k-points) to 4.0 min (48 atoms, 64 k-points) on 16 vCPUs, summing to 7.3 h.", "PBEsol+U single point (24 atoms, 24 k-points, spin-polarised): 30 s on 4 vCPUs (AMD EPYC).", "PBEsol+U single point, 2 runs (24 atoms, spin-polarised): 32 s (128 k-points) and 34 s (100 k-points) on 16 vCPUs (AMD EPYC).", "PBEsol+U relaxation (24 atoms, 48 k-points, spin-polarised, 5 steps): 30 s on 16 vCPUs (AMD EPYC).", "PBEsol+U single point with band energies, 4 runs (24 atoms, 100 k-points, spin-polarised): from 36 s (bands at 10 k-points) to 1.7 min (bands at 109 k-points) on 16 vCPUs, summing to 4.0 min.", "PBEsol+U DFPT permittivity and Born charges with their ground state (24 atoms, 64 k-points, further k-points of its own for the field's response, spin-polarised): 3.9 min on 16 vCPUs (AMD EPYC).", "phonopy, phonon spectrum and thermal properties from given force constants (12 atoms): 3 s on 4 vCPUs (AMD EPYC).", "phonopy, phonon density of states from given force constants (12 atoms): 2 s on 4 vCPUs (AMD EPYC).", "phonopy, phonon dispersion from given force constants (12 atoms): 1 s on 4 vCPUs (AMD EPYC).", "Together these used 119 vCPU-hours."]}}